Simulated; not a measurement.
{"formula": "Rh6ZnAl5", "space_group": "Cmmm", "property": "relaxed structure and formation energy", "method": {"name": "r²SCAN", "program": "dft", "known_error": "On alloys and other crystals with few anions or none in our tests, it missed measured formation enthalpies by 0.05 eV per atom and volumes by 1.5% on average. Its competing phases and elements may have used any of our builds. Put on one zero, their energies agreed within 0.13 meV per atom in nine of ten, but about one magnetic run in fifty ended in another state."}, "notes": ["A learned potential took the relaxation's first steps, and DFT finished it. No distortion of lower symmetry was looked for, except any that an order of spins or orbitals brings, so the crystal may be unstable against one.", "The hull is built from a list of measured and predicted phases of these elements, in the same method. Most of those were relaxed by a learned potential and then loosely by DFT, which in a few left the potential's cell as it was.", "In our tests the cohesive energies of 22 transition metals missed by 0.4 eV per atom on average, and a compound carries its elements' errors in proportion.", "The states at the Fermi level are averaged over about 0.1 eV.", "A label such as Rh1 counts that element's sites, in the structure's order.", "The formation energy is relative to fcc Rh, hcp Zn and fcc Al.", "Our list of phases has no other structure of this formula, so none was compared."], "values": {"formation_energy_eV_per_atom": -1.086, "energy_above_hull_meV_per_atom": 0, "cohesive_energy_eV_per_atom": 5.43, "band_gap_eV": 0.0, "states_at_fermi_level_per_eV_per_atom": 0.14, "unenhanced_sommerfeld_coefficient_mJ_per_K2_per_mol_of_atoms": 0.33, "density_g_per_cm3": 8.58, "volume_Å3_per_atom": 13.19, "magnetic_order": "none", "dimensions_of_bonding": 3, "is_polar": false, "nearest_neighbours_Å": {"Rh–Al": 2.56, "Rh–Zn": 2.59}, "neighbours": {"Rh1": "6 Al (4 at 2.57 and 2 at 2.58 Å), 2 Zn at 2.59 Å and 6 Rh (1 at 2.93, 4 at 2.99 and 1 at 3.02 Å)", "Rh2": "7 Al at 2.56 to 2.59 Å, 1 Zn at 2.60 Å and 6 Rh (2 at 2.95, 1 at 2.97 and 3 at 2.99 Å)", "Zn": "8 Rh (4 at 2.59 and 4 at 2.60 Å) and 6 Al (4 at 2.96 and 2 at 2.98 Å)", "Al1": "8 Rh (4 at 2.57 and 4 at 2.59 Å), 2 Zn at 2.98 Å and 4 Al at 2.98 Å", "Al2": "8 Rh at 2.58 Å, 2 Zn at 2.96 Å and 4 Al (2 at 2.98 and 2 at 3.00 Å)", "Al3": "8 Rh (2 at 2.56 and 6 at 2.57 Å) and 6 Al (2 at 2.97 and 4 at 2.98 Å)"}, "lowest_mixture_of_other_formulas": [{"formula": "Rh4ZnAl3", "space_group": "I4/mmm", "share_of_atoms": 0.667, "formation_energy_eV_per_atom": -1.037, "structure_is_by_analogy": true}, {"formula": "RhAl", "space_group": "Pm-3m", "share_of_atoms": 0.333, "formation_energy_eV_per_atom": -1.167, "structure_is_from": "the Materials Project"}], "energy_above_that_mixture_meV_per_atom": -6}, "structure": {"cell": {"a": 4.209, "b": 12.629, "c": 5.954}, "sites": [["Rh", "4k", 0, 0, 0.2536], ["Rh", "8n", 0, 0.3319, 0.251], ["Zn", "2b", 0.5, 0, 0], ["Al", "2c", 0.5, 0, 0.5], ["Al", "4i", 0, 0.1652, 0], ["Al", "4j", 0, 0.1669, 0.5]], "relaxed_in": "r²SCAN", "before_relaxation": {"source": "a calculated one from the Alexandria database", "space_group": "Cmmm", "cell": {"a": 4.247, "b": 12.749, "c": 6.001}, "sites": [["Rh", "4k", 0, 0, 0.2542], ["Rh", "8n", 0, 0.3316, 0.2511], ["Zn", "2b", 0.5, 0, 0], ["Al", "2c", 0.5, 0, 0.5], ["Al", "4i", 0, 0.1651, 0], ["Al", "4j", 0, 0.1669, 0.5]]}}, "notes_on_the_results": {"notes": ["The relaxed crystal is itself among the listed phases, one from Alexandria.", "No lower state came from starting with parallel spins."]}, "run_times": {"relaxation_and_ground_state": ["The learned potential PET-MAD, first guess at the structure, which DFT may not use (12 atoms): 14 s on 4 vCPUs (AMD EPYC).", "r²SCAN single point, 5 runs (12 atoms): from 10 s (192 k-points, light settings) to 17 s (540 k-points) on 4 vCPUs (AMD EPYC), summing to 71 s.", "r²SCAN relaxation (12 atoms, 270 k-points, 6 steps): 11 s on 16 vCPUs (AMD EPYC).", "r²SCAN single point with band energies (12 atoms, 320 k-points, bands at 244 k-points): 10 s on 16 vCPUs (AMD EPYC).", "Together these used 11 vCPU-minutes."]}}